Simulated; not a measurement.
{"formula": "Y4Al2O9", "space_group": "P2_1/c", "property": "point defect", "of": {"defect": "F on O's site", "site": ["O", "4e", 0.1891, 0.0033, 0.6064]}, "method": {"name": "HSE06 supercell at one k-point, with the atoms held where r²SCAN left them after a search in PBEsol, and corrected for its size", "program": "VASP 6.6.1, with our DFT code for the band gap and the permittivities, and pydefect 0.10.1 for the correction", "known_error": "Twenty donors' levels were 0.13 eV from measured ones on average, but the eight deeper than 0.1 eV were 0.3 off and the worst 1.2."}, "notes": ["Only the nearest neighbours are listed, so longer bonds may be left out.", "The remaining notes are on the crystal's structure and ground state.", "The gap in r²SCAN is typically 20 to 30% too narrow, by our tests."], "caution": "Some of these results are doubtful; see the notes after them.", "structure": {"cell": {"a": 7.347, "b": 10.415, "c": 11.135, "beta": 108.35}, "sites": [["Y", "4e", 0.0852, 0.117, 0.4117], ["Y", "4e", 0.2321, 0.6118, 0.7131], ["Y", "4e", 0.2764, 0.0941, 0.8051], ["Y", "4e", 0.4092, 0.6326, 0.0587], ["Al", "4e", 0.0883, 0.6801, 0.3842], ["Al", "4e", 0.4551, 0.1748, 0.1243], ["O", "4e", 0.0258, 0.5244, 0.3293], ["O", "4e", 0.0332, 0.2286, 0.7477], ["O", "4e", 0.1134, 0.7366, 0.5366], ["O", "4e", 0.1891, 0.0033, 0.6064], ["O", "4e", 0.3185, 0.7228, 0.3824], ["O", "4e", 0.3218, 0.2366, 0.9779], ["O", "4e", 0.3334, 0.0002, 0.3911], ["O", "4e", 0.4329, 0.0104, 0.1414], ["O", "4e", 0.4759, 0.2418, 0.7659]], "relaxed_in": "r²SCAN", "starting_structure": "a calculated one from the Materials Project"}, "values": {"host_band_gap_eV": 6.13, "stable_charges": [1, 0], "further_charges_may_be_stable": true, "transition_levels": [{"charges": "+1/0", "above_valence_band_eV": null, "below_conduction_band_eV": null}]}, "ground_state": {"method": "r²SCAN", "program": "our DFT code", "energy_above_hull_meV_per_atom": 22, "magnetic_order": "none"}, "notes_on_the_results": {"notes": ["Charges from +1 to −1 were calculated, in a supercell of 120 atoms whose images lie 11.2 Å apart. There, at one mean-value k-point, away from Γ, VASP relaxed eleven defect structures with PBEsol, and then, with r²SCAN, the best at each charge that the defect held. A relaxation stops, often at its first step in the second functional, once it is predicted to gain under 4 meV more in the first or 8 meV in the second, and that gain is counted. One that runs out of steps may have up to 50 meV left. The size correction (after Kumagai and Oba) uses a static permittivity of 12.4 to 14.3 by axis. Of three sites it is on the one that is lowest at a charge of +1, by 0.76 and 0.88 eV in PBEsol. Its other charges were started only there, and on another site its levels may differ. Of the nine sites that O has, only three were calculated.", "VASP then ran HSE06 on three of the defect's structures and on the perfect cell, with the atoms held. Those are the states that were stable in r²SCAN or might become so, and the hybrid hasn't tested any other charge. The valence-band top is the perfect cell's highest level, moved by r²SCAN's step from its k-point to the true top, and the gap of 6.1 eV is HSE06's by our DFT code.", "As the Fermi level rises through the gap, the defect's charge goes from +1 to 0. (+1/0) isn't settled: at a charge of 0, the study in r²SCAN, with self-interaction taken out, traps its electron, and the hybrid binds it less than that study does, and by under 0.6 eV if at all, on a structure from that study. Whatever that state's energy, the charges +1 and −1 cross 6.03 eV above the valence-band top and 0.10 eV below the conduction-band bottom, so the donor level is at least that deep. It isn't known whether the defect can turn negative.", "Counting from the valence-band top, the study from r²SCAN's energies, in the same gap, has (+1/0) at 5.52 eV. That study's energy at a charge of 0 isn't plain r²SCAN's, whose self-interaction tends to spread a carrier. The trapped electron's energy is taken from its orbital, as calculated in the same structure without that carrier. Not all of that study's levels are settled.", "At a charge of +1, it has 4 Y at 2.44 to 2.56 Å and 2 O at 2.85 to 2.89 Å, where O had 4 Y at 2.30 to 2.38 Å and 2 O at 2.90 Å.", "With self-interaction taken out, the study in r²SCAN traps an electron 0.60 eV from the conduction-band bottom, at a charge of 0. Methods can differ by half an eV or more on such a carrier, even on one structure.", "These further numbers aren't settled. A state at a charge of 0 isn't counted, since a carrier is bound less than in r²SCAN with its self-interaction taken out. If it is counted, then by HSE06's own states, at +1, 0 and −1, (+1/0) lies 0.23 eV below the conduction-band bottom.", "No starting structure put a second electron into the first one's distortion, so a state with two may lie lower than any here, which would deepen its level or add one.", "HSE06 often makes so wide a gap too narrow, by a few tenths of an eV or, in the widest, by over 2 eV, so levels may lie further from one edge or both than is given, and one just inside the true gap may be missed.", "Another form of this crystal is 2 meV per atom lower, so this one may be unstable to a distortion that this supercell can't hold."]}, "run_times": {"this_property": ["Our DFT code, r²SCAN single point (60 atoms, 12 k-points): 17 s on 16 vCPUs (AMD EPYC).", "Our DFT code, HSE06 single point with band energies (60 atoms, 6 k-points, bands at 1 k-point): 2.3 min on 32 vCPUs (AMD EPYC).", "Our DFT code, r²SCAN single point with band energies (60 atoms, 36 k-points, bands at 4 k-points): 21 s on 16 vCPUs (AMD EPYC).", "Our DFT code, r²SCAN DFPT Γ-point phonons, permittivity and Born charges with their ground state (60 atoms, 12 k-points, further k-points of its own for the field's response): 6.9 min on 16 vCPUs (AMD EPYC).", "pydefect, finite-size charge corrections, 19 runs: 2 to 5 s each on 4 vCPUs, summing to 58 s.", "Its runs, timed or not, include those on the perfect crystal, and the semilocal search for the defect's structures."]}}